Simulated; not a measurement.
{"formula": "NaBH4", "space_group": "P4_2/nmc", "property": "a first look at the mean thermal expansion and, from orthorhombic up, each axis's", "method": {"name": "quasi-harmonic phonons in a learned potential, starting from the crystal as relaxed in r²SCAN", "program": "the learned potential PET-OMat", "settings": {"potential": "PET-OMat"}, "run_in": "PET-OMat", "in_general": "The potential, not DFT, relaxes the crystal, whose phonons are calculated with it pulled and pushed. Grüneisen's relation gives the expansion, at the volume of 0 K. A potential's phonons can change erratically with strain. Which axis expands most is often wrong. The potential gives the forces and stresses. Our own scripts relax the crystal and take its compliance and force constants by finite differences, phonopy interpolates those, and the scripts sum over the modes.", "caveats": ["At room temperature it is cubic, with its BH₄ ions oriented at random. This is the ordered tetragonal form that it takes when cold."]}, "values": {"mean_linear_thermal_expansion_at_300_K_by_a_learned_potential_in_10⁻⁶/K": null, "mean_linear_thermal_expansion_from_300_to_1000_K_by_a_learned_potential_in_10⁻⁶/K": null, "mean_Grüneisen_parameter_at_300_K_by_a_learned_potential": null, "thermal_pressure_coefficient_at_300_K_by_a_learned_potential_in_MPa/K": null, "Reuss_bulk_modulus_at_300_K_by_a_learned_potential_in_GPa": null, "heat_capacity_at_constant_pressure_at_300_K_by_a_learned_potential_in_J/(K·mol_of_atoms)": null, "thermal_expansion_along_a_at_300_K_by_a_learned_potential_in_10⁻⁶/K": null, "thermal_expansion_along_b_at_300_K_by_a_learned_potential_in_10⁻⁶/K": null, "thermal_expansion_along_c_at_300_K_by_a_learned_potential_in_10⁻⁶/K": null}, "structure": {"origin_choice": 2, "cell": {"a": 4.294, "c": 5.802}, "sites": [["Na", "2a", 0.75, 0.25, 0.75], ["B", "2b", 0.75, 0.25, 0.25], ["H", "8g", 0.25, 0.5175, 0.6295]], "relaxed_in": "r²SCAN", "starting_structure": "a calculated one from the Materials Project"}, "notes_on_the_results": {"notes": ["Thermal expansion, quasi-harmonic to first order, in the learned potential PET-OMat, which learned PBE. The potential itself relaxed the crystal, to 9.28 Å³ per atom, and every value here is for that structure, which DFT didn't relax. The expansion isn't settled, since some modes change so steeply with strain that the approximation fails by 300 K, as it does near a soft mode or in a very anharmonic crystal. Taken at face value it gives a mean linear coefficient of 62.6 × 10⁻⁶/K. The numbers that follow may be far off, and aren't counted as results. The phonons are on a dense mesh, with the crystal pulled and pushed a little. The axes are those of its cell in P4_2/nmc, with a = 4.35 and c = 5.88 Å. The values along them are very unsure: the length of our pulls alone can part two equivalent directions by 10 × 10⁻⁶/K, as it did when hcp Zr was treated as orthorhombic. It leaves out electrons, spins, defects, melting and other changes of phase, and any anharmonicity beyond the modes' shift with strain.", "At 300 K the mean linear coefficient is 62.6 × 10⁻⁶/K: 63.2 across c and 61.3 along c. The mean coefficient is 42.9 at 100 K and 57.7 at 200 K. By 400 K its length along an axis has changed by over 1.7%, beyond which this first-order theory isn't trusted. At face value, and if the crystal stays solid, it gives an average of 67.3 from 300 to 1000 K, which isn't counted as a result. The modes and the stiffness are kept as at 0 K, so a real crystal's coefficient usually rises further when hot.", "At 300 K the coefficient is the mean Grüneisen parameter, 1.82, times the heat capacity, 2.11 J/(K cm³), over three times the bulk modulus, 20.5 GPa by Reuss's bound, all at the volume that zero-point motion gives at 0 K. The first two multiply to the thermal pressure coefficient, by which the pressure rises at fixed volume: 3.84 MPa/K.", "The lowest third of the modes, at 138 cm⁻¹ on average and with 49% of their kinetic energy on Na, have a Grüneisen parameter of 2.18, and add 48.5 × 10⁻⁶/K to the mean coefficient. For the middle third (700 cm⁻¹, 87% on H) those are 1.22 and 13.9, and for the highest (1979 cm⁻¹, 95% on H) 0.19 and 0.1.", "If the cell were held, the thermal pressure would grow by 3.69 across c and 4.86 along c, in MPa/K. The compliances that turn that into strain, at the volume of 0 K, are S₁₁ + S₁₂ = 35.0, S₁₃ = −13.6 and S₃₃ = 33.3 per TPa.", "Zero-point motion changes the static crystal's volume by +4.81%, and warming to 300 K by a further +4.09%. That takes the bulk modulus from the static crystal's 19.3 GPa to 18.3. The heat capacity at 300 K is 12.3 J/(K·mol of atoms) at constant volume, and 13.6 at constant pressure."]}, "run_times": {"this_calculation": ["The learned potential PET-OMat, relaxation (12 atoms): 12 s on 4 vCPUs (AMD EPYC).", "The learned potential PET-OMat, relaxation, and quasi-harmonic phonons in supercells (12-atom unit cell): 2.8 min on 4 vCPUs (AMD EPYC).", "Together these used 12 vCPU-minutes."]}}